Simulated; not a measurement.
{"molecule": "GeCl3", "what": "The cross section and rate for the ionisation of trichlorogermyl radical by electrons, with its polarisability, in the gas", "formula": "Cl3Ge", "about": "Each species is calculated as one molecule in vacuum, in its lowest form found. Molecules are chosen to fill series, and some have never been made.", "series": ["The ions of MCl3, in the gas", "The ions of GeCl2X, in the gas", "The ions of GeX3, in the gas", "The ions of GeH₃₋ₙClₙ, in the gas", "The ions of GeMe₃₋ₙClₙ, in the gas", "The ions of GeEt₃₋ₙClₙ, in the gas", "The ions of GeF₃₋ₙClₙ, in the gas", "The ions of GeClₙ, in the gas", "The ions of GeCl₃₋ₙBrₙ, in the gas", "The ions of GeCl₃₋ₙIₙ, in the gas", "The ions of GeCl₃₋ₙ(NH2)ₙ, in the gas", "The ions of GeCl₃₋ₙ(NMe2)ₙ, in the gas", "The ions of GeCl₃₋ₙ(OH)ₙ, in the gas", "The ions of GeCl₃₋ₙ(OMe)ₙ, in the gas", "The ions of GeCl₃₋ₙ(OEt)ₙ, in the gas"], "method": {"structure": "The lowest form found of the neutral, a doublet, from starts that the learned potential OrbMol-v2 proposed. It was relaxed in ωB97X-D3(BJ), in PySCF.", "cross_section": "The binary-encounter-Bethe (BEB) model of Kim and Rudd (Phys. Rev. A 50, 3954), a formula with no fitted constant, on the binding and kinetic energies of Hartree–Fock orbitals from PySCF 2.15.1. Those are in def2-TZVP. The level with the largest share (93%) of the orbital that ωB97X-D3(BJ)'s ion lacks is moved to ωB97M-V's vertical ionisation energy, as is any that lies above that, and the others keep Hartree–Fock's energies, which are often too deep. The rates depend strongly on those levels, so they're rougher than the peak. It's the total over all the ions that a collision gives, but leaves out excitation followed by autoionisation. Orbitals of like energies are listed together. Atoms beyond Ne have that basis uncontracted, and SBKJC core potentials, after Huo and Kim (Chem. Phys. Lett. 319, 576). Ionisation from those cores is left out.", "on_G₀W₀'s_levels": "The same sum, on ωB97X-D3(BJ)'s orbitals in that basis, with their binding energies from PySCF's G₀W₀ (density-fitted, by analytic continuation), and with no level moved. Each estimates a band of the photoelectron spectrum, without spin–orbit coupling, though beyond about 20 eV a real band often breaks up into satellites. Levels that DFT puts deeper than 40 eV only keep DFT's energies, and are marked so. A level's make-up is Löwdin's, in the free atoms' orbitals. Each spin has levels of its own, which only roughly stand for the ion's multiplets.", "dipole_and_polarisability": "ωB97M-V without its VV10 term, in PySCF, with all electrons in x2c-TZVPPall and diffuse functions. The polarisability is the electronic part alone, from the dipole in small static fields."}, "checks_against_measurements": ["On 13 measured peak cross sections of main-group molecules (etchants, CO2 and halides of Si, Ga, Ge and Sn), BEB on Hartree–Fock's levels is off by a mean of 1.54 Å² (20.6%), and it misses the limits that were set beforehand (20% in values, 50% in their differences, and 85% of those with the right sign). Its mean signed error is -9.8%, and its largest is 3.71 Å². Its differences between related molecules are 38% off, and 10 of the 11 that are clearly not zero have the right sign. On those 13, BEB on G₀W₀'s levels is off by 22.7%, and misses the limits too. On 7 more (alcohols, oxides of nitrogen and C2H2), which are too few to judge, the two are off by 12.5% and 20.6%, or 16.1% and 19.5% with a rough value for SiMe4.", "The rates, and the cross sections away from the peak, aren't checked.", "On 240 measured photoelectron bands up to 20 eV, of 50 small closed-shell molecules with no metal (matched in order), G₀W₀ is off by a mean of 0.24 eV (1.6%) and at most 1.0 eV, which passes the limit of 3% that was set beforehand. On 58 measured first bands of closed shells, many with heavy atoms, G₀W₀ is off by a mean of 0.15 eV (1.3%) and at most 0.5 eV, which passes the limit of 3% that was set beforehand. Radicals' aren't checked.", "On 16 measured polarisabilities (of hydrides, halides, three metallocenes and OsO4), ωB97M-V is off by a mean of 0.31 Å³ (3.6%), which passes the limit of 6% that was set beforehand, as do its trends. It had no case like this one, so this counts as unchecked."], "vertical_ionisation_energy_eV": {"ωB97M-V": 9.64, "PBE0-D3(BJ)": 9.63, "r²SCAN-D4": 9.63, "B2GP-PLYP-D3(BJ)": 9.59, "CCSD(T)": 9.6}, "Hartree–Fock_orbitals_[binding_eV,kinetic_eV,electrons]": [[10.6, 20.9, 1, "moved to the ionisation energy"], [12.9, 24.2, 4], [13.1, 23.4, 4], [13.7, 22.6, 2], [14.0, 20.2, 1], [14.6, 18.9, 1], [14.9, 20.6, 2], [15.5, 21.3, 2], [18.8, 16.7, 1], [20.1, 15.3, 1], [29.9, 14.7, 4], [30.9, 12.5, 2]], "BEB_cross_section_Å²": {"10 eV": 0.0321, "12 eV": 0.219, "15 eV": 1.27, "20 eV": 4.3, "30 eV": 8.29, "50 eV": 11.4, "70 eV": 11.9, "100 eV": 11.4, "200 eV": 8.74, "500 eV": 4.98, "1000 eV": 2.97}, "its_peak": {"eV": 69, "Å²": 11.9}, "BEB_rate_coefficient_for_Maxwellian_electrons_m³_per_s": {"kT = 2 eV": {"value": 2e-16, "with_the_methods'_highest_and_lowest_ionisation_energies": [2e-16, 2e-16]}, "kT = 3 eV": {"value": 1.9e-15, "with_the_methods'_highest_and_lowest_ionisation_energies": [1.9e-15, 2e-15]}, "kT = 5 eV": {"value": 1.5e-14, "with_the_methods'_highest_and_lowest_ionisation_energies": [1.5e-14, 1.5e-14]}, "kT = 10 eV": {"value": 8.1e-14, "with_the_methods'_highest_and_lowest_ionisation_energies": [8.1e-14, 8.1e-14]}}, "on_G₀W₀'s_levels": {"G₀W₀_levels_[binding_eV,kinetic_eV,electrons,make-up]": [[9.9, 21.6, 1, "49% Cl 3p, 26% Ge 4p"], [12.1, 24.5, 4, "100% Cl 3p"], [12.3, 24.3, 2, "99% Cl 3p"], [12.5, 22.9, 2, "99% Cl 3p"], [12.8, 22.7, 2, "99% Cl 3p"], [13.2, 19.6, 1, "83% Cl 3p"], [13.6, 18.8, 1, "75% Cl 3p, 22% Ge 4p"], [14.2, 20.8, 2, "78% Cl 3p"], [14.6, 21.3, 2, "79% Cl 3p"], [17.7, 16.4, 1, "49% Cl 3p, 33% Ge 4s"], [18.2, 15.6, 1, "42% Cl 3p, 39% Ge 4s"], [25.4, 14.9, 4, "87% Cl 3s"], [26.3, 12.3, 2, "76% Cl 3s"]], "BEB_cross_section_Å²": {"10 eV": 0.011, "12 eV": 0.185, "15 eV": 1.87, "20 eV": 5.28, "30 eV": 9.68, "50 eV": 12.9, "70 eV": 13.3, "100 eV": 12.6, "200 eV": 9.59, "500 eV": 5.42, "1000 eV": 3.23}, "its_peak": {"eV": 66, "Å²": 13.4}, "BEB_rate_coefficient_for_Maxwellian_electrons_m³_per_s": {"kT = 2 eV": 2.6e-16, "kT = 3 eV": 2.5e-15, "kT = 5 eV": 1.8e-14, "kT = 10 eV": 9.6e-14}, "agreement": "Its first level, at 9.87 eV, is 2% above ωB97M-V's vertical ionisation energy. Its peak is 12% above that on Hartree–Fock's levels, and its rate at kT = 3 eV is 27% above theirs."}, "in_ωB97M-V": {"dipole_moment_D": 1.25, "mean_polarisability_Å³": 11.2}, "atoms_in_ωB97X-D3(BJ)_Å": "Ge 0.000 0.000 0.000; Cl 1.586 -1.130 -0.886; Cl 0.644 2.032 0.186; Cl -0.365 -0.776 1.960", "run_times": ["ωB97X-D3(BJ) relaxations of a neutral species, with its vibrations, and its single points in four functionals and with spin–orbit coupling, and its ions at that structure, its Hartree–Fock orbitals and its dipole in small fields, in PySCF (4 atoms): 305 s on 4 vCPUs (AMD EPYC).", "ωB97X-D3(BJ) single points of a neutral and its cation, with the neutral's Hartree–Fock orbitals and G0W0 levels, in PySCF (4 atoms): 90 s on 4 vCPUs (Intel Xeon)."]}